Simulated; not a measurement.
{"film": "amorphous InGaZnO₄ (cooled at 3 K/ps)", "defect": "one added F", "series": "Added F atoms in amorphous InGaZnO₄ (cooled at 3 K/ps), from site to site", "method": "Plane-wave PAW DFT in our DFT code, at the one k-point (¼, ¼, ¼) and at the film's own fixed lattice. r²SCAN found the structures, with the middle of a smooth cutoff at 330 eV in the searches and then at 540 eV. HSE06, DD-PBE0 and HISS are single points at those structures, at 510 eV. DD-PBE0 has 1/ε∞ = 0.275 of exact exchange, by the film's calculated ε∞, and HISS is a double range-separated hybrid. An even number of electrons was relaxed without spin, and then tested for a lower magnetic state in r²SCAN, but not in the hybrids. \"HSE06, relaxed\" is no single point, but has each structure converged again in HSE06. At each charge DFT relaxed starting structures about the site. Where a first round of those gave a form of the wanted sort, with an even number of electrons, a learned potential proposed more. The lowest form of that sort was taken, which needn't be the lowest in the cell. Where hops were searched, it then settled, step by step, into any lower minimum that it reaches with its charge kept, either over less than 0.2 eV or, if that minimum is no hop away, by a way no higher than its lowest hop. The film wasn't annealed about it. Only the ion F⁻ was searched, between the film's atoms or in the place of an O that it pushes out. The first starts lay within about 3.5 Å of the chosen O, and were followed wherever they relaxed to. A formation energy has the Fermi level at the same method's conduction edge, counts F from ½F₂ at rest, and has Kumagai and Oba's correction for a charge's images. The edges are from a 2×2×2 mesh through Γ. Electrons that spread over more than a quarter of the atoms are the band's, and give no value. Atoms' charges and spins, lengths and harmonic wavenumbers are r²SCAN's, the last with all but the defect's own atoms held. A free energy adds the ideal gases, those atoms' modes and an O₂'s spin states, less the chosen O's three modes for each O of the film that those atoms include or replace, and no other change in the film's vibrations or edges. To see whether the glass itself had relaxed, each of r²SCAN's forms was undone and relaxed, which can miss a gain. A form one hop away wasn't, and may include one. It's the end of a hop that was recorded, and others may end lower. In, Ga and Zn count as bonded to O, F or N within 2.65, 2.35 and 2.5 Å, and to Cl within 0.35 more. Two anions are bonded within 2.1 Å, or 2.3 with Cl. A metal's count of O leaves out an added O₂. Its bond to O is broken or made if it passes that length by 0.15 Å on both sides. Coordinates are in Å from the middle of the defect's anions, or from the O that has most of a lone hole, as are a form's distances to the chosen site and to other forms. The film's change leaves out any atom that is added or taken out, with its bonds.", "film's_making": "The film is modelled by 8 cubic, periodic and stoichiometric cells of 168 atoms, with no surface and no hydrogen of their own. A learned potential cooled each from a melt, at 3 K/ps from 1,900 to 700 K, at no pressure. r²SCAN relaxed the cells to zero pressure, though a cube keeps a shear stress of about 1 GPa, and aged them: it put a vacancy (neutral, and +2) or a proton at each O, or a hydride beside each metal atom, relaxed, undid that and relaxed again, and kept any form that was over 0.04 eV lower with no O–O or metal–metal bond. A wider search can still find lower ones. A sputtered or ALD film isn't made so, and its structure may differ.", "known_errors": "At 30 sites of ten such defects in three compositions, r²SCAN's search was repeated with up to twice the starts and other random shakes. Of their 55 forms, 51 kept their energy within 0.05 eV. The other four differed by 0.3 to 0.5 eV (20 to 35% of r²SCAN's mean gap), two each way, so a search can miss a lower form. In cells four times as large, relaxed again in r²SCAN at the lower cutoff and with no new search, 55 formation energies moved by 0.13 eV, and 39 levels by 0.12 (root mean squares; both about 9% of that gap). Those of charged added O, of two holes and of two trapped electrons moved by up to 0.5. At the same structures, 16 r²SCAN levels differed in VASP by 0.04 eV, and 47 formation energies by 0.08 (root mean squares; 3 and 6% of that gap).", "lab_check": "No energy or level of this defect in an amorphous film was compared with a measurement, so those and their trends with composition are unchecked. In crystals, the enthalpies of making ZnF₂ and GaF₃ from their metals' oxides and F₂, with O₂ given off, were compared with measured ones, at 298 K and with r²SCAN's harmonic modes. HSE06's were 2.5% off (0.05 eV for each F; a root mean square), within our bar of 0.2 eV, r²SCAN's and DD-PBE0's 3%, and HISS's 6%. HSE06's gap of amorphous InGaZnO₄ is 21% under measured ones, and DD-PBE0's and HISS's are 8 to 9% over.", "cell": {"atoms": "In24 Ga24 Zn24 O96", "side_Å": 12.88, "film's_density_g/cm³": 5.88}, "site": "cell 5, site 91, an O that was chosen at random, apart from its cell's others", "cell's_gap_eV": {"r²SCAN": 1.35, "HSE06": 2.49, "DD-PBE0": 3.43, "HISS": 3.4, "HSE06, relaxed": 2.57}, "calculated_static_permittivity_in_the_correction": 12.8, "charges": [{"charge": "−1", "starting_structures": "54", "it_is": "a fluoride ion", "its_anions": [{"atom": "F", "its_metals_(and_how_many_O_each_has)": "Ga at 1.99 Å (4 O), In at 2.19 Å (5 O)", "Bader_charge_e": -0.8}], "from_the_chosen_site_Å": 4.98, "film's_change": {"furthest_move": "Ga by 0.39 Å"}, "atoms_within_3.5_Å_xyz": "F 0.00 0.00 0.00; Ga 0.61 -0.03 1.89; In -0.15 2.16 -0.31; O 0.86 1.79 1.77; O -1.13 -0.34 2.40; O 2.27 -1.14 -1.08; O -2.08 1.83 0.49; Ga -2.52 0.25 1.28; O 1.92 1.92 -1.02; Ga 0.94 -1.74 -2.15; O 1.75 -1.43 1.92; O -2.81 -1.15 0.10; O -0.53 -2.58 -1.57; Zn -2.16 -1.62 -1.80; O -0.80 2.22 -2.39; Ga 2.67 -2.02 0.44; O 0.96 -0.26 -3.28", "its_own_atoms'_wavenumbers_cm⁻¹": [345, 314, 226], "formation_energy_eV": {"r²SCAN": -3.55, "HSE06": -3.52, "DD-PBE0": -3.95, "HISS": -4.13, "HSE06, relaxed": -3.55}, "of_which_the_images'_correction_in_r²SCAN_eV": 0.11, "to_add_for_a_free_energy_eV": {"against": "1 bar of F₂", "100 °C": 0.33, "250 °C": 0.46}}], "note_on_the_runs": "A run of rough relaxations has up to four, with the time of all and the steps of the longest.", "run_times": ["rough r²SCAN relaxations of a search, in our DFT code, 16 runs (168 to 169 atoms): 108 to 1,093 s each on 4 vCPUs (AMD EPYC, Intel Xeon).", "relaxations with a learned potential, and not DFT (169 atoms): 7 s on one shared H100.", "r²SCAN relaxation and single point, in our DFT code, 2 runs (168 to 169 atoms): 216 to 228 s each on 8 vCPUs (AMD EPYC, Intel Xeon).", "single points in HSE06, DD-PBE0, HISS, with the search for lower states, in our DFT code (169 atoms): 54 s on one H100.", "HSE06 relaxation and single point, in our DFT code (169 atoms): 25 s on one H100.", "r²SCAN force constants by finite differences, in our DFT code, 2 runs (168 to 169 atoms): 184 to 220 s each on 8 vCPUs (AMD EPYC).", "the molecule F₂ in each method, with its modes, in our DFT code (2 atoms): 213 s on 8 vCPUs (Intel Xeon).", "rough r²SCAN relaxations of a search, in our DFT code (168 atoms): 42 s on 8 vCPUs (Intel Xeon).", "single points in HSE06, DD-PBE0, HISS, with the search for lower states, in our DFT code (168 atoms): 40 s on one H200.", "HSE06 relaxation and single point, in our DFT code (168 atoms): 27 s on one H200.", "single points in r²SCAN, HSE06, DD-PBE0, HISS, with the search for lower states, in our DFT code (168 atoms): 118 s on one H200.", "single points in HSE06, with the search for lower states, in our DFT code (168 atoms): 39 s on one H200."]}